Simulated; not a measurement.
{"formula": "Ag2FeF5", "space_group": "Immm", "property": "lattice thermal conductivity", "of": {"temperature_K": 600}, "method": {"name": "the phonons' Boltzmann equation with three-phonon, four-phonon and isotope scattering but none by spins, and wave-like tunnelling between branches, on forces from r²SCAN+U", "program": "The DFT code, phono3py 4.13 and FourPhonon 1.3, with our own scripts for the force constants", "known_error": "In our tests near 300 K, some in PBEsol, crystals that were too anharmonic for this method or had imaginary modes came out at 0.3 to 4 times the measured value."}, "notes": ["The crystal is taken as perfectly ordered, and any mixing of its elements on one kind of site, as in a solid solution, would usually lower the conductivity, and greatly if their masses differ widely.", "An element's sites are numbered in the order in which the structure lists them.", "Wavevectors q are in the reciprocal axes of the conventional cell.", "The remaining notes are on the crystal's structure and ground state.", "In our tests on five chlorides and bromides, the gap in r²SCAN with a U was up to 1.5 eV too narrow. We have tested no fluoride, whose gap may be several eV too narrow.", "r²SCAN+U can choose the wrong magnetic order, or give one to a crystal that really has none."], "caution": "Some of these results are doubtful; see the notes after them.", "structure": {"cell": {"a": 3.91, "b": 5.593, "c": 10.06}, "sites": [["Ag", "4i", 0, 0, 0.3527], ["Fe", "2a", 0, 0, 0], ["F", "2b", 0, 0.5, 0.5], ["F", "8l", 0, 0.2433, 0.1355]], "relaxed_in": "r²SCAN+U (U = 2.5 eV on Fe)", "starting_structure": "a calculated one from the Alexandria database"}, "values": {"conductivity_W_per_m_K": null}, "ground_state": {"method": "r²SCAN+U", "program": "dft", "energy_above_hull_meV_per_atom": 0, "magnetic_order": "antiferromagnetic"}, "notes_on_the_results": {"notes": ["The conductivity isn't settled, since in displacements as large as thermal motion's at 600 K the cubic forces are 34.0% of the harmonic ones, and we trust force constants of the lattice at rest only up to 30%. The fitted force constants give no imaginary phonon.", "Its phonons' widths are on average 26.7% of their frequencies, counting none as over 100%, where we trust this perturbation theory only up to 8%. Without four-phonon scattering, whose calculated rates are unsure once they are so high, the mean width would be 16.3%. The solution itself came to 1.04 W/(m K), as a mean over directions. That and the figures below may be far off, and count as no values. In our tests, crystals that were too anharmonic mostly came out at 0.4 to 0.9 times their measured conductivities, but CuI at 4 times. The force constants were fitted to the forces in 34 randomly displaced supercells, with Born charges found by perturbation theory with PBEsol+U, on the crystal as relaxed in that, with a U of 3.5 eV on Fe.", "By direction, the solution came to 1.33 W/(m K) along a, 1.00 along b and 0.78 along c.", "The forces are those of the antiferromagnetic state that was calculated, at 0 K. Its spins then have less symmetry than the crystal, so the fit averages the force constants over their domains, and misses the harmonic forces by 0.9%. Heat that the spins carry is left out, and so is their scattering of phonons. That scattering would lower the lattice's part, above all where the spins are disordered. In our test at 300 K, MnF₂, MnO and MnTe, and NiO and Fe₂O₃ with a U, came out at 0.7 to 1.4 times their measured conductivities, but Cr₂O₃ at 3.4 times.", "The heat capacity is 2.91 MJ/(m³ K). In displacements as large as classical thermal motion's, the cubic forces are 34% of the harmonic ones. The strongest bonds set that figure, which says little of a loosely held atom. Over all the modes, most of which carry little heat, the phonons' widths are on average 26.7% of their frequencies, and would be 16.3% without four-phonon scattering. Four-phonon collisions make 36% of the scattering of those that carry the heat.", "Half of the heat is carried by phonons below 61 cm⁻¹, and nine tenths below 404, in a spectrum that reaches 578. Half is carried by free paths of over 0.64 nm, in modes that hold 5.3% of the heat capacity. Half is carried by phonons that are faster than 2.1 km/s, and half by those that live longer than 0.46 ps. These medians follow whichever modes still carry the heat, so more scattering can raise them.", "By frequency, in steps of 50 cm⁻¹ from zero, the shares of the heat are 42, 21, 7, 6, 4, 4, 3, 2, 2 and 5%, with 3% above 500. By branch, counted from the lowest at each wavevector, the first 6 carry 17, 17, 19, 3, 3 and 4%, and the other 18 together 38%.", "These are the 8 modes with the largest shares of the heat on this mesh of 1,350 wavevectors, each with its number of equivalent wavevectors, its frequency, speed and lifetime, and their joint share: branch 3 at q = (1/15, 0, 1/5), ×4, 37 cm⁻¹, 4.5 km/s, 3.7 ps, 2.6%; branch 3 at q = (1/15, 0, 0), ×2, 32 cm⁻¹, 5.3 km/s, 4.4 ps, 2.1%; branch 3 at q = (0, 1/9, 0), ×2, 28 cm⁻¹, 4.2 km/s, 5.4 ps, 2.0%; branch 3 at q = (1/15, 1/9, 1/5), ×8, 44 cm⁻¹, 4.3 km/s, 1.6 ps, 1.8%; branch 2 at q = (0, 0, 1/5), ×2, 11 cm⁻¹, 1.7 km/s, 28 ps, 1.7%; branch 3 at q = (1/15, 1/9, 0), ×4, 41 cm⁻¹, 4.7 km/s, 1.7 ps, 1.3%; branch 3 at q = (0, 1/9, 1/5), ×4, 33 cm⁻¹, 3.5 km/s, 2.9 ps, 1.3%; branch 1 at q = (1/15, 1/9, 1/5), ×8, 22 cm⁻¹, 2.0 km/s, 4.8 ps, 1.2%. The modes nearest Γ also stand for the longer waves that the mesh misses, so their shares, and those of the lowest frequencies, depend on the mesh. The four-phonon rates are sampled at random, so the lifetime and share of a mode that is scattered mostly that way can be far off.", "It would be 31% higher without four-phonon scattering, the same with one isotope of each element, and the same by relaxation times. Tunnelling between modes gives 51% of it, or 0.53 W/(m K), which is left out of the shares of the heat above. Our own correction for the longest sound waves, which phono3py's mesh samples poorly, gives 4% of the conductivity. In grains of 100 nm, whose walls scatter every phonon, it is 1.01 W/(m K), or 97% as much. That includes 0.53 W/(m K) of tunnelling, which was calculated again with the walls' scattering added to the modes' widths. Of the heat in those grains, tunnelling aside, half is carried below 65 cm⁻¹ and nine tenths below 421, and the lowest three branches carry 50%. With tunnelling, the conductivity within such a grain is 1.29 W/(m K) along a, 0.98 along b and 0.76 along c. Tunnelling isn't calculated again for the mean values without four-phonon scattering and with one isotope of each element, but is held at 0.53 W/(m K).", "By the fitted force constants, the lowest optical mode at Γ is 75 cm⁻¹, moving the atoms mostly along a, with 91% of its kinetic energy on Ag; and the lowest mode of the waves that double the cell, at q = (1/2, 0, 1/2), is 32 cm⁻¹, with 52% of its kinetic energy on Ag and 48% on F (24% on F1 and 24% on F2). Under 40 cm⁻¹ the fit can be off by tens of cm⁻¹, and can hide a weak instability. A mode can be low because its atoms are heavy, so these shares needn't show which atom is held most loosely.", "At 600 K its phonons are strongly damped. Heat then also shifts their frequencies, which is left out, and can change the value by a third or more.", "A separate calculation of its harmonic spectrum, by frozen waves, found no imaginary mode at its own wavevectors.", "The remaining notes are on the crystal's structure and ground state.", "The crystal's relaxation began in space group C2/c with 16 atoms in the primitive cell, and ended within 0.03 Å of the higher symmetry of space group Immm."]}, "run_times": {"this_property": ["Drawing of randomly displaced supercells: 2 s on 4 vCPUs (AMD EPYC).", "r²SCAN+U single point, 38 runs (spin-polarised): from 26 s (96 atoms, 6 k-points) to 4.3 min (160 atoms, 12 k-points) on 16 vCPUs (AMD EPYC), summing to 59 min.", "PBEsol+U single point, 2 runs (spin-polarised): 11 s (32 atoms, 24 k-points) and 15 s (16 atoms, 180 k-points) on 16 vCPUs (AMD EPYC).", "PBEsol+U relaxation, 2 runs (32 atoms, spin-polarised): 21 s (90 k-points, 2 steps) and 25 s (24 k-points, 7 steps) on 16 vCPUs (AMD EPYC).", "PBEsol+U single point with band energies, 3 runs (16 atoms, 180 k-points, spin-polarised): from 14 s (bands at 15 k-points) to 17 s (bands at 189 k-points) on 16 vCPUs (AMD EPYC), summing to 46 s.", "PBEsol+U DFPT permittivity and Born charges with their ground state (16 atoms, 100 k-points, 144-point k-mesh for the field's response in a reduced basis, spin-polarised): 5.3 min on 16 vCPUs (AMD EPYC).", "phono3py and FourPhonon, phonon Boltzmann transport with three-phonon scattering and randomly sampled four-phonon processes, after a fit of force constants to given forces (8 atoms, 1,350 three-phonon q-points): 5.6 min on 16 vCPUs (AMD EPYC).", "Together these used 19 vCPU-hours."]}}